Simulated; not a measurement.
{"formula": "Ba2TlPb", "space_group": "P2_1/m", "property": "electric field gradients and quadrupole couplings", "method": {"name": "r²SCAN", "program": "dft", "known_error": "In our tests on 74 crystals, none a known magnet or with a U, 83 quadrupole couplings lay typically 10% from the measured ones, but small ones can be far off, and in four salts with nearly degenerate d orbitals Fe's Mössbauer splittings were mostly 1.6 to 3 times too large."}, "notes": ["The gradients are for atoms at rest. Vzz is the tensor's principal value of largest size. A coupling is the size of eQVzz/h, for the isotope's tabulated quadrupole moment Q (Stone, IAEA, INDC(NDS)-0833, 2021). A site's number counts its element's sites in the structure's order.", "Spin–orbit coupling is left out, which can move the gradients at and beside Tl and Pb. In our tests it moved some heavy elements' by next to nothing, and Bi's in Bi₂Se₃ by over half.", "We haven't compared a gradient at Tl and Pb with measurement, so the known error doesn't cover it.", "The gradients are those of the magnetic state, whose order, uneven filling of the orbitals or slight distortion can give a site a gradient or an asymmetry that the structure's symmetry forbids. Where it makes a site's atoms differ, the largest is given. An NQR line leaves out the hyperfine field of that order, which would split it.", "The remaining notes are on the crystal's structure and ground state.", "The ground state's two gaps alone don't show whether spin–orbit coupling has inverted the bands.", "Without spin–orbit coupling, the gap in r²SCAN of a compound of Pb, Bi or Po can be far wider than the real one, as it is in PbTe and Bi₂Te₃.", "r²SCAN can choose the wrong magnetic order, or give one to a crystal that really has none."], "caution": "Some of these results are doubtful; see the notes after them.", "values": {"sites": {"Ba1": {"Vzz_1e21_V_per_m2": 1.59, "asymmetry": 0.24, "Vzz_axis": "towards a neighbouring Tl", "isotope": "137Ba", "quadrupole_coupling_size_MHz": 9.08, "highest_NQR_line_MHz": 4.58}, "Ba2": {"Vzz_1e21_V_per_m2": 0.99, "asymmetry": 0.76, "Vzz_axis": "at 65° to its shortest bond (to Pb)", "isotope": "137Ba", "quadrupole_coupling_size_MHz": 5.62, "highest_NQR_line_MHz": 3.07}, "Tl": {"Vzz_1e21_V_per_m2": -8.22, "asymmetry": 0.96}, "Pb": {"Vzz_1e21_V_per_m2": -27.8, "asymmetry": 0.61}}}, "structure": {"cell": {"a": 7.019, "b": 4.935, "c": 10.164, "beta": 108.02}, "sites": [["Ba", "2e", 0.1994, 0.25, 0.431], ["Ba", "2e", 0.7064, 0.25, 0.9329], ["Tl", "2e", 0.6304, 0.25, 0.2893], ["Pb", "2e", 0.1407, 0.25, 0.7863]], "relaxed_in": "r²SCAN", "starting_structure": "a calculated one from the Alexandria database"}, "ground_state": {"method": "r²SCAN", "program": "dft", "energy_above_hull_meV_per_atom": 0, "magnetic_order": "antiferromagnetic"}, "notes_on_the_results": {"notes": ["Where the asymmetry is near 1, Vzz's sign and axis say little.", "The remaining notes are on the crystal's structure and ground state.", "Learned potentials relaxed some other structures of this formula and put them higher, and DFT didn't calculate them, so one may still be lower."]}, "run_times": {"this_property": ["r²SCAN single point with electric field gradients (8 atoms, 120 k-points, spin-polarised): 45 s on 16 vCPUs (Intel Xeon)."]}}